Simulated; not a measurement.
{"material": "amorphous Hf₀.₈Y₀.₂O₁.₉ on 4H-SiC", "family": "amorphous insulators on GaN and silicon carbide", "design": {"channel": "4H-SiC", "host": "Hf", "guest": "Y", "share": 0.2, "nitrogen": 0}, "what": "one cell of amorphous Hf₀.₈Y₀.₂O₁.₉", "formula": "Hf24Y6O57", "method": "Quenched from the melt with the learned potential PET-MAD, which also gave the vibrations, and relaxed with its cell in r²SCAN (our DFT code). The gap with vibrations is from one snapshot, so its difference from the gap at rest is noisy. A gap is at Γ. It passes over one filled level for every 20 anions, and up to as many empty ones that are spread over fewer than ten atoms. The optical permittivity is from r²SCAN in VASP.", "check_against_measurements": {"summary": "Barriers for holes were compared with 18 photoemission values from three groups, mostly of simple oxides on GaN. A change of insulator within one group's values was 0.63 eV off, against 1.03 eV for predicting no change, but among the metal oxides alone it was hardly better than predicting no change. Barriers for electrons failed the same check (1.6 eV off, no better than no change), and oxynitrides, the interface's own dipole and the other properties are unchecked.", "properties": {"barrier for holes": {"bar": "missed, with an error in a change of 0.63 eV, where 0.5 was allowed and predicting no change gives 1.03", "least_change_taken_as_resolved": "0.65 eV"}}, "failed": {"barrier for electrons": "an error in a change of 1.63 eV, against a bar of 0.50 and 1.60 for predicting no change"}}, "known_limit": "Against 12 measured cases on GaN and SiC, ten of this method's conduction edges were within about 0.8 eV, as often high as low. MgO's was about 3 eV too low, and that of an oxide of Al and Ti 1.5 eV too high. So a change in the barrier for electrons between insulators was no better than predicting none.", "caveats": ["By our own rule, a cell is partly crystallised if its cations' strongest Bragg peak is over half a perfect crystal's. Glassy ones have 0.15 to 0.4 of it, and some lie between.", "The hybrid's gaps of these glasses can miss those of real films by about 2 eV either way. Silica's is 9.9 eV against a measured 8.9 (Afanas'ev and Stesmans, 2000), and MgO's barriers on GaN are 2.3 eV for holes and 0.1 for electrons, against a measured 1.2 and 2.8 (Supardan and colleagues, 2019)."], "quench_ps": 13.8, "partly_crystallised": false, "density_g_cm3": 8.295, "optical_permittivity_zz": 3.958, "gap_ev": {"r2scan": 4.58, "hse06": 5.647, "dielectric_dependent_pbe0": 6.424, "dielectric_dependent_pbe0_with_vibrations": 6.118}, "cations": {"Hf": {"anions_around": 6.208, "median_bond_angstrom": 2.095}, "Y": {"anions_around": 6.667, "median_bond_angstrom": 2.279}}, "largest_force_left_ev_angstrom": 0.057, "structure_from_learned_potential": {"lattice_angstrom": [[10.487, 0.0, 0.0], [0.0, 10.487, 0.0], [0.0, 0.0, 10.487]], "sites_fractional": [["Hf", 0.6741, 0.9638, 0.1651], ["O", 0.1043, 0.8432, 0.4493], ["Hf", 0.6564, 0.0498, 0.7725], ["Hf", 0.4328, 0.3592, 0.469], ["O", 0.9713, 0.3926, 0.8848], ["Hf", 0.4495, 0.0811, 0.9746], ["Y", 0.7495, 0.1221, 0.4215], ["O", 0.8036, 0.7479, 0.957], ["O", 0.2851, 0.2094, 0.2026], ["Hf", 0.3516, 0.3639, 0.0834], ["Y", 0.5943, 0.7544, 0.911], ["O", 0.1746, 0.012, 0.2665], ["Hf", 0.0209, 0.8843, 0.2629], ["O", 0.5746, 0.1969, 0.8621], ["O", 0.6033, 0.565, 0.823], ["O", 0.4436, 0.4093, 0.2775], ["O", 0.7449, 0.6955, 0.5149], ["O", 0.6188, 0.9732, 0.9655], ["O", 0.9076, 0.166, 0.5716], ["Hf", 0.9397, 0.3547, 0.0776], ["O", 0.4285, 0.1658, 0.4265], ["Hf", 0.4958, 0.6037, 0.2098], ["O", 0.022, 0.1616, 0.0731], ["O", 0.1216, 0.6399, 0.5991], ["O", 0.9269, 0.7312, 0.3276], ["Y", 0.4155, 0.5675, 0.7274], ["Hf", 0.2476, 0.3076, 0.7786], ["O", 0.3814, 0.7279, 0.8865], ["O", 0.4735, 0.9894, 0.1565], ["O", 0.2817, 0.9692, 0.9919], ["O", 0.4459, 0.014, 0.7778], ["Hf", 0.3921, 0.0636, 0.5981], ["O", 0.8463, 0.0698, 0.8138], ["O", 0.9279, 0.8934, 0.6193], ["Y", 0.8033, 0.6801, 0.1637], ["Hf", 0.8805, 0.8437, 0.8155], ["O", 0.281, 0.2071, 0.9459], ["Hf", 0.2764, 0.7217, 0.4764], ["O", 0.6009, 0.7491, 0.1312], ["O", 0.9459, 0.5387, 0.1286], ["O", 0.6102, 0.0473, 0.5836], ["O", 0.6683, 0.9325, 0.3534], ["O", 0.9166, 0.6756, 0.7301], ["O", 0.8586, 0.8988, 0.1566], ["O", 0.9304, 0.5161, 0.4942], ["Hf", 0.3601, 0.0492, 0.2915], ["Hf", 0.9139, 0.2504, 0.7434], ["O", 0.1568, 0.2822, 0.4221], ["Y", 0.5871, 0.8259, 0.5164], ["O", 0.1438, 0.7815, 0.1449], ["O", 0.6483, 0.3074, 0.4005], ["O", 0.0678, 0.375, 0.665], ["O", 0.4134, 0.389, 0.8806], ["O", 0.3229, 0.5708, 0.1139], ["O", 0.5447, 0.4669, 0.0695], ["O", 0.4999, 0.2335, 0.0927], ["Hf", 0.1328, 0.581, 0.1604], ["O", 0.0956, 0.1725, 0.7916], ["O", 0.964, 0.0523, 0.36], ["Hf", 0.2208, 0.7857, 0.9609], ["O", 0.7064, 0.1439, 0.212], ["O", 0.1033, 0.6345, 0.9461], ["O", 0.3628, 0.258, 0.6392], ["Y", 0.7252, 0.4888, 0.4872], ["O", 0.2303, 0.4948, 0.7897], ["O", 0.4284, 0.6927, 0.3605], ["O", 0.7515, 0.3494, 0.0408], ["O", 0.1606, 0.5894, 0.3468], ["Hf", 0.6317, 0.3314, 0.2019], ["Hf", 0.0958, 0.1998, 0.2633], ["O", 0.4063, 0.7404, 0.6122], ["O", 0.066, 0.8954, 0.886], ["Hf", 0.6157, 0.3867, 0.8921], ["Hf", 0.1256, 0.0741, 0.9454], ["Hf", 0.0397, 0.0211, 0.5404], ["O", 0.5419, 0.4637, 0.5785], ["Hf", 0.9447, 0.7137, 0.5247], ["O", 0.3042, 0.4963, 0.5239], ["O", 0.9323, 0.3043, 0.2618], ["O", 0.6757, 0.5319, 0.274], ["O", 0.7489, 0.3374, 0.7443], ["Hf", 0.0465, 0.544, 0.7864], ["O", 0.2081, 0.0379, 0.6133], ["O", 0.1474, 0.3887, 0.1174], ["O", 0.3773, 0.9257, 0.4492], ["Hf", 0.1137, 0.4541, 0.4888], ["O", 0.6904, 0.8565, 0.7469]]}, "structure_after_r2scan": {"lattice_angstrom": [[10.412, -0.299, -0.287], [-0.299, 10.689, 0.015], [-0.287, 0.015, 10.322]], "sites_fractional": [["Hf", 0.6771, 0.9548, 0.1718], ["O", 0.1046, 0.8401, 0.4574], ["Hf", 0.6639, 0.0501, 0.7828], ["Hf", 0.393, 0.3457, 0.4627], ["O", 0.9679, 0.394, 0.8862], ["Hf", 0.4605, 0.0781, 0.9713], ["Y", 0.7486, 0.1263, 0.4231], ["O", 0.7991, 0.731, 0.9618], ["O", 0.2638, 0.2185, 0.2025], ["Hf", 0.332, 0.3613, 0.0887], ["Y", 0.5862, 0.7598, 0.9148], ["O", 0.1738, 0.0152, 0.2547], ["Hf", 0.0258, 0.8845, 0.273], ["O", 0.5933, 0.1985, 0.8821], ["O", 0.5948, 0.5793, 0.8197], ["O", 0.4327, 0.4068, 0.2759], ["O", 0.7508, 0.6884, 0.5186], ["O", 0.6251, 0.9705, 0.9671], ["O", 0.9063, 0.1694, 0.5703], ["Hf", 0.9378, 0.3574, 0.0823], ["O", 0.4393, 0.1631, 0.4127], ["Hf", 0.4953, 0.598, 0.2204], ["O", 0.0217, 0.1745, 0.0692], ["O", 0.1313, 0.6312, 0.6108], ["O", 0.9317, 0.723, 0.3289], ["Y", 0.4006, 0.5738, 0.7236], ["Hf", 0.2512, 0.312, 0.7476], ["O", 0.3688, 0.7497, 0.8943], ["O", 0.474, 0.97, 0.1479], ["O", 0.2732, 0.9987, 0.9921], ["O", 0.4551, 0.0161, 0.7779], ["Hf", 0.401, 0.0503, 0.5869], ["O", 0.8473, 0.1101, 0.8267], ["O", 0.931, 0.8856, 0.629], ["Y", 0.802, 0.6665, 0.1664], ["Hf", 0.8833, 0.8146, 0.8201], ["O", 0.2733, 0.2317, 0.9318], ["Hf", 0.2876, 0.7565, 0.4604], ["O", 0.6014, 0.7406, 0.1326], ["O", 0.9512, 0.5381, 0.137], ["O", 0.6147, 0.042, 0.5877], ["O", 0.6802, 0.9293, 0.3621], ["O", 0.9223, 0.66, 0.7338], ["O", 0.8598, 0.8948, 0.1625], ["O", 0.9274, 0.5162, 0.4911], ["Hf", 0.364, 0.0647, 0.261], ["Hf", 0.9049, 0.2679, 0.7352], ["O", 0.1745, 0.3017, 0.4146], ["Y", 0.605, 0.8187, 0.5205], ["O", 0.1588, 0.7869, 0.1616], ["O", 0.669, 0.306, 0.3918], ["O", 0.0631, 0.3806, 0.6673], ["O", 0.4392, 0.377, 0.7958], ["O", 0.3261, 0.5732, 0.1157], ["O", 0.5202, 0.4394, 0.0509], ["O", 0.4716, 0.2105, 0.1189], ["Hf", 0.1405, 0.5895, 0.162], ["O", 0.0942, 0.1588, 0.7541], ["O", 0.9797, 0.0483, 0.3787], ["Hf", 0.2184, 0.8099, 0.973], ["O", 0.7015, 0.1372, 0.2062], ["O", 0.1031, 0.6523, 0.9529], ["O", 0.3544, 0.2239, 0.6198], ["Y", 0.715, 0.4773, 0.5063], ["O", 0.239, 0.4831, 0.8377], ["O", 0.4445, 0.6989, 0.3648], ["O", 0.7464, 0.3626, 0.0452], ["O", 0.1839, 0.5934, 0.3585], ["Hf", 0.6267, 0.3251, 0.1971], ["Hf", 0.0854, 0.1915, 0.2727], ["O", 0.411, 0.7546, 0.61], ["O", 0.0555, 0.9064, 0.8951], ["Hf", 0.6133, 0.3959, 0.8725], ["Hf", 0.1163, 0.0939, 0.9349], ["Hf", 0.041, 0.0267, 0.5738], ["O", 0.5149, 0.4723, 0.5436], ["Hf", 0.9508, 0.7083, 0.5277], ["O", 0.2824, 0.4463, 0.5848], ["O", 0.9342, 0.298, 0.267], ["O", 0.6703, 0.5228, 0.2665], ["O", 0.7434, 0.3598, 0.7124], ["Hf", 0.0631, 0.5413, 0.7957], ["O", 0.2214, 0.0006, 0.6176], ["O", 0.1429, 0.4033, 0.1169], ["O", 0.3729, 0.9291, 0.4207], ["Hf", 0.1071, 0.4624, 0.4879], ["O", 0.7002, 0.8603, 0.7542]]}, "run_times": ["r²SCAN and HSE06 on the channel's crystal in our DFT code (8 atoms): 8 s on 16 vCPUs (Intel Xeon).", "melt, quench and vibrations of the glass with PET-MAD, 6 runs (87 atoms): 1,227 to 1,283 s each on 4 vCPUs (AMD EPYC).", "r²SCAN relaxation of the glass in our DFT code, 6 runs (87 atoms): 89 to 566 s each on 16 vCPUs (AMD EPYC, Intel Xeon).", "levels of the glass in our DFT code, once with HSE06 and twice with dielectric-dependent PBE0, 6 runs (87 atoms): 328 to 394 s each on 16 vCPUs (AMD EPYC).", "melt and quench of the insulator on the channel with PET-MAD, 10 runs (267 atoms): 871 to 2,820 s each on 16 vCPUs (AMD EPYC, Intel Xeon).", "r²SCAN relaxation of the stack in our DFT code, 10 runs (363 atoms): 194 to 399 s each on 16 vCPUs (AMD EPYC, Intel Xeon)."]}